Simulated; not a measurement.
{"formula": "Ca2GeSe4", "space_group": "Ama2", "property": "relaxed structure and formation energy", "method": {"name": "r²SCAN+rVV10", "program": "dft"}, "notes": ["A learned potential took the relaxation's first steps, and DFT finished it. No distortion of lower symmetry was looked for, except any that an order of spins or orbitals brings, so the crystal may be unstable against one.", "The hull is built from a list of measured and predicted phases of these elements, in the same method. Most of those were relaxed by a learned potential and then loosely by DFT, which in a few left the potential's cell as it was.", "A label such as Ca1 counts that element's sites, in the structure's order.", "The formation energy is relative to fcc Ca, diamond Ge and trigonal Se.", "The gap in r²SCAN+rVV10 is typically 20 to 30% too narrow, by our tests."], "structure": {"cell": {"a": 9.97, "b": 10.249, "c": 7.142}, "sites": [["Ca", "4a", 0, 0, 0], ["Ca", "4b", 0.25, 0.1949, 0.4477], ["Ge", "4b", 0.25, 0.2731, 0.9648], ["Se", "4b", 0.25, 0.0698, 0.8041], ["Se", "4b", 0.25, 0.4369, 0.7331], ["Se", "8c", 0.0573, 0.2752, 0.1547]], "relaxed_in": "r²SCAN+rVV10", "before_relaxation": {"source": "a calculated one from the Alexandria database", "space_group": "Ama2", "cell": {"a": 10.149, "b": 10.419, "c": 7.198}, "sites": [["Ca", "4a", 0, 0, 0], ["Ca", "4b", 0.25, 0.1928, 0.4461], ["Ge", "4b", 0.25, 0.2715, 0.9636], ["Se", "4b", 0.25, 0.0683, 0.8031], ["Se", "4b", 0.25, 0.4337, 0.7276], ["Se", "8c", 0.0588, 0.271, 0.1563]]}}, "values": {"formation_energy_eV_per_atom": -1.428, "energy_above_hull_meV_per_atom": 36, "cohesive_energy_eV_per_atom": 4.18, "band_gap_eV": 1.94, "gap_is_direct": true, "least_direct_gap_eV": 1.94, "density_g_per_cm3": 4.27, "volume_Å3_per_atom": 26.07, "magnetic_order": "none", "dimensions_of_bonding": 3, "is_polar": true, "nearest_neighbours_Å": {"Ge–Se": 2.35, "Ca–Se": 2.85}, "neighbours": {"Ca1": "8 Se at 2.95 to 3.42 Å [CaSe₈ triangular dodecahedron]", "Ca2": "7 Se at 2.85 to 3.42 Å [1 more Se at 3.98 Å]", "Ge": "4 Se (2 at 2.35, 1 at 2.36 and 1 at 2.38 Å) [GeSe₄ tetrahedron, angles 107 to 113°]", "Se1": "1 Ge at 2.38 Å and 3 Ca (1 at 2.85 and 2 at 2.95 Å)", "Se2": "1 Ge at 2.36 Å and 4 Ca (1 at 3.06, 2 at 3.07 and 1 at 3.21 Å)", "Se3": "1 Ge at 2.35 Å and 4 Ca (1 at 2.96, 1 at 3.08 and 2 at 3.42 Å)"}, "shortest_distances_of_other_pairs_Å": {"Ca–Ge": 3.54}, "lowest_mixture_of_other_formulas": [{"formula": "CaSe", "space_group": "Fm-3m", "share_of_atoms": 0.571, "formation_energy_eV_per_atom": -2.337, "structure_is_from": "the Materials Project"}, {"formula": "GeSe2", "space_group": "I-42d", "share_of_atoms": 0.429, "formation_energy_eV_per_atom": -0.301, "structure_is_from": "the Materials Project"}], "energy_above_that_mixture_meV_per_atom": 36}, "notes_on_the_results": {"notes": ["Through its 8 Se, Ca1 shares faces with 2 Ca, edges with 6 Ca and 2 Ge, and corners with 4 Ca and 4 Ge. Through its 7 Se, Ca2 shares faces with 2 Ca, edges with 4 Ca and 2 Ge, and corners with 6 Ca and 3 Ge. Through its 4 Se, Ge shares edges with 4 Ca, and corners with 7 Ca.", "Another structure of this formula, one built by analogy with a form of Ca₂SiSe₄, in space group Pnma, lies 17 meV per atom below the crystal. That structure has a formation energy of −1.445 eV per atom and 28.6 Å³ per atom, and is listed with 28 atoms in its primitive cell. On its own mesh of k-points, that structure's gap is 2.2 eV in r²SCAN+rVV10.", "The relaxed crystal is itself among the listed phases, one built by analogy with a form of Sr₂GeSe₄.", "No moments survive from a start with parallel spins.", "The band gap is direct, at the zone-boundary point k = (0, 1, 0). Here k is in the reciprocal axes of the conventional cell."], "on_the_method": {"known_error": "On compounds with a large volume per atom in our tests, it missed measured formation enthalpies by 0.06 eV per atom and volumes by 1.7% on average. Its competing phases and elements may have used any of our builds. Put on one zero, their energies agreed within 0.13 meV per atom in nine of ten, but about one magnetic run in fifty ended in another state."}}, "run_times": {"relaxation_and_ground_state": ["The learned potential PET-MAD, first guess at the structure, which DFT may not use (14 atoms): 9 s on 4 vCPUs (Intel Xeon).", "r²SCAN+rVV10 single point, 2 runs (14 atoms): 37 s (32 k-points, spin-polarised) and 42 s (108 k-points) on 4 vCPUs (Intel Xeon).", "r²SCAN+rVV10 relaxation (14 atoms, 32 k-points, 5 steps): 12 s on 16 vCPUs (Intel Xeon).", "r²SCAN+rVV10 single point with band energies (14 atoms, 32 k-points, bands at 54 k-points): 17 s on 16 vCPUs (Intel Xeon).", "r²SCAN+rVV10 single point with band energies (14 atoms, 32 k-points, bands at 4 k-points): 19 s on 4 vCPUs (Intel Xeon).", "Together these used 15 vCPU-minutes."]}}